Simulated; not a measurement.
{"formula": "LaEu2SnN", "space_group": "P4/mmm", "property": "Mössbauer parameters", "of": {"nucleus": "151Eu"}, "method": {"name": "r²SCAN+rVV10", "program": "dft", "known_error": "In our tests its isomer shifts missed 26 measured ones by 1.3 mm/s on average, of a range of 14."}, "notes": ["The parameters are for atoms at rest. Velocities are for the γ ray of 21.54 keV. The coupling is eQVzz, for the ground level's tabulated quadrupole moment Q of +903 mb (Stone, IAEA, INDC(NDS)-0833, 2021).", "The isomer shift is against EuF₃, from the density at the nucleus by a straight line that is fitted to the measured shifts of 26 sites. It spreads the shifts of Eu(II) about half as widely again as they are measured. For Eu(III) it has held only in oxides and a fluoride. Beside Cl and Br, r²SCAN left that ion partly divalent, and its shift 4 mm/s too low. We haven't compared this nucleus's calculated couplings with measured ones.", "Spin–orbit coupling is left out, which can move the gradients at and beside Eu and Sn. In our tests it moved some heavy elements' by next to nothing, and Bi's in Bi₂Se₃ by over half.", "The gradients are those of the magnetic state, whose order, uneven filling of the orbitals or slight distortion can give a site a gradient or an asymmetry that the structure's symmetry forbids.", "In a metal, Eu that is really trivalent or of intermediate valence can come out too nearly divalent, with a shift that is several mm/s too low.", "The remaining notes are on the crystal's structure and ground state.", "r²SCAN can make the volume of a compound of divalent Eu 5% too small. It also binds trivalent Eu too weakly, by about 0.6 eV for each Eu atom beyond its usual error, in our test against measurement."], "caution": "The crystal's structure or ground state is in some doubt; see the notes after the results.", "values": {"sites": {"Eu": {"isomer_shift_mm_per_s": -7.1, "quadrupole_coupling_mm_per_s": -42.78, "Vzz_1e21_V_per_m2": -34.0, "asymmetry": 0.07, "Vzz_axis": "at right angles to c (towards a neighbouring N)"}}}, "structure": {"cell": {"a": 5.033, "c": 5.057}, "sites": [["La", "1a", 0, 0, 0], ["Eu", "2e", 0, 0.5, 0.5], ["Sn", "1c", 0.5, 0.5, 0], ["N", "1b", 0, 0, 0.5]], "relaxed_in": "r²SCAN+rVV10", "starting_structure": "a guess, made by putting other elements into another crystal's structure, and relaxing or resizing it with learned potentials"}, "ground_state": {"method": "r²SCAN+rVV10", "program": "dft", "energy_above_hull_meV_per_atom": 0, "magnetic_order": "ferromagnetic"}, "notes_on_the_results": {"notes": ["No hyperfine field is given, since in our tests at Eu and Gd its contact part was 3 to 8 times the whole measured field.", "The remaining notes are on the crystal's structure and ground state.", "r²SCAN puts europium's filled 4f states too high, which often closes a gap, and then makes its magnetic order unreliable. In that functional the crystal's electrons nearly fill whole bands, so the real one may well be a semiconductor.", "Spin–orbit coupling takes the ground state's density of states at the Fermi level from 0.62 to 1.12 per eV per atom. So large a change may come from a sharp peak, and is then unreliable.", "r²SCAN+rVV10 can choose the wrong magnetic order in a metal."]}, "run_times": {"this_property": ["r²SCAN+rVV10 single point with electric field gradients, 2 runs (5 atoms, spin-polarised): 41 s (1,458 k-points) and 97 s (3,136 k-points) on 16 vCPUs (Intel Xeon)."]}}